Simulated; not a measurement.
{"formula": "NdFe4Sb12", "space_group": "Im-3", "property": "surface energy and work function", "of": {"face": "(1 1 1)", "terminations": ["half a plane of Fe, with 3 Sb at 0.40 Å beneath it as cut", "half a plane of Fe, with 3 Sb at 0.40 Å beneath it as cut"]}, "method": {"name": "r²SCAN on a slab", "program": "our DFT code", "known_error": "In our r²SCAN tests on four faces of Fe and Ni, work functions were 0.25 to 1.0 eV too low, and Fe's mean surface energy matched measurement; other magnets' are untested."}, "notes": ["The slab was started in the crystal's magnetic order, and no other was tried at the face.", "The surface stress is rough: in our test on one face of a metal, it went from 0.8 to 1.9 N/m with the mesh and the thickness.", "The moments are sizes, for each element's outermost atoms, however deep those lie. Each is within a sphere whose radius is about 0.4 of its atom's shortest bond, so a change in that bond at the face changes the value by that alone.", "The cut leaves half of one plane on each side, and a face that ends in a whole plane can have very different values.", "The slab's two sides end in the same planes, but their atoms may lie differently, so its energy and stress are their means, and any pair of numbers has one for each.", "The slab is bare and stoichiometric. A learned potential (PET-OMat) chose its cut and starting positions, from which r²SCAN relaxed it, with its middle held. A reconstruction may have been missed, and no other thickness was tried.", "The values leave out spin–orbit coupling.", "The remaining notes are on the crystal's structure and ground state.", "Nd is calculated as trivalent, with its 4f electrons held in the core, so their moment and levels are left out. Its PAW file is pslibrary's, regenerated with an added f projector that was set by agreement with VASP.", "r²SCAN puts the magnetic metals Cr, Fe and Co too low in energy beside many of their compounds, so one that has been made can seem unstable, most of all where that element is among its competing phases.", "r²SCAN can give a metal moments that are too large, or that the real one lacks, and can choose the wrong order."], "caution": "Some of these results are doubtful; see the notes after them.", "values": {"mean_surface_energy_J_per_m2": 0.87, "work_function_eV": [4.33, 4.45], "mean_tensile_surface_stress_averaged_over_directions_N_per_m": 0.4, "outer_atoms_move_out_from_slab_middle_A": [{"Fe": {"least": -1.92, "greatest": -0.22}}, {"Fe": -1.89}], "moment_within_spheres_of_topmost_atoms_μB": [{"Fe": 2.84}, {"Fe": 2.7}], "their_moment_within_spheres_in_the_crystal_μB": [{"Fe": 1.24}, {"Fe": 1.24}]}, "structure": {"cell": {"a": 9.175}, "sites": [["Nd", "2a", 0, 0, 0], ["Fe", "8c", 0.25, 0.25, 0.25], ["Sb", "24g", 0, 0.1606, 0.3354]], "relaxed_in": "r²SCAN", "starting_structure": "a calculated one from the Materials Project", "slab": {"atoms": 68, "thickness_A": 10.6, "surface_cell": {"a": 12.98, "b": 12.98, "gamma": 60.0}}}, "ground_state": {"method": "r²SCAN", "program": "our DFT code", "energy_above_hull_meV_per_atom": 63, "magnetic_order_without_4f_moments": "antiferromagnetic"}, "notes_on_the_results": {"notes": ["Those differ slightly, which adds to the error of any difference between the runs, and can by itself fail a check.", "Relaxing forms new Fe–Fe bonds of 2.66 Å.", "It moves Fe atoms by up to 2.4 Å, so the values are of a face that has rearranged, and may no longer end as it was cut.", "The cut breaks 8.2 Fe–Sb (2.56 Å), 8.2 Sb–Sb (2.95 to 3.02 Å) and 4.1 Nd–Sb (3.41 Å) bonds per nm², for the two new faces together.", "Another cut of this face gives 0.87 J/m², as the mean of its two sides.", "Another cut of this face gives 0.84 J/m², as the mean of its two sides."]}, "run_times": {"this_property": ["The learned potential PET-OMat, first guess at the structure, which DFT may not use (34 atoms): 7 s on 4 vCPUs (AMD EPYC).", "The learned potential PET-OMat, screening and relaxations of candidate slabs, 3 runs (at most 96 atoms): from 1.7 min (1 face) to 2.6 min (3 faces) on 16 vCPUs (AMD EPYC), summing to 6.7 min.", "Our DFT code, r²SCAN relaxation in a fixed cell, 6 runs (68 atoms, spin-polarised, cell with vacuum): from 6.5 min (12 k-points, 7 steps) to 38 min (9 k-points, 23 steps) on 16 vCPUs, summing to 1.7 h.", "Our DFT code, r²SCAN single point, 8 runs (spin-polarised): from 4.1 min (34 atoms, 288 k-points) to 24 min (68 atoms, 30 k-points, cell with vacuum) on 16 vCPUs (AMD EPYC), summing to 89 min.", "Our DFT code, r²SCAN single point (68 atoms, 25 k-points, spin-polarised, cell with vacuum): 32 min on 32 vCPUs (Intel Xeon).", "Together these used 70 vCPU-hours.", "These runs were for 6 cuts of its faces together."]}}